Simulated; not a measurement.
{"step": "Si(CH3)2(OC(CH3)(CHC(CH3)(O)))* → acac* + Si(CH3)2*", "abbreviations": {"acac": "acetylacetonate, C5H7O2"}, "face": "Ru(0001)", "about": "Part of a network of reactions for the thermal atomic layer deposition of Ru on itself. The slab was cut from the crystal at rev-vdW-DF2's lattice (a = 2.711, c = 4.276 Å), and is 6.4 Å thick, with its lowest 50% of atoms held. In rev-vdW-DF2's tests of this slab with Cl, CO and an adatom, a finer k-mesh than the energies' moved an energy of adsorption by up to 0.01 eV (0.5%), a wider cell (where the site was the same) by 0.01 eV (0.6%), and more held layers by 0.07 eV (3.3%), where the percentages are of those energies' mean size.", "method": "Plane-wave PAW DFT in our DFT code. rev-vdW-DF2 made the structures and vibrations, from starts that learned potentials proposed, and r²SCAN+rVV10, optB88-vdW and RPBE are single points on those structures. optB88-vdW is close kin to rev-vdW-DF2, so their agreement shows little, and RPBE has no dispersion, so it binds large fragments too weakly. A star marks what is adsorbed. Each fragment is alone in its cell on a clean face, where a film that grows is crowded and rough. Energies are electronic, with no zero-point energy unless they say so. The slab is Ru100, with its lowest 50 atoms held, in a cell of 1.59 nm² by 25 Å, with a dipole correction. Its k-mesh is 2×2 shifted for structures and 3×3 shifted for energies, which are extrapolated from a Gaussian smearing of 0.2 eV. Each energy had a search for lower electronic states. rev-vdW-DF2's also tested for a magnet, and the other methods have spin only where it found one. Wavenumbers are with the slab held still, so by the reduced mass the stretch of a bond to one of its atoms is too low, by up to about half where that atom is much the lighter. Reactants and products are each at their lowest found, and apart, from runs that aren't among those timed here. Atoms count as bonded within 1.22 times the sum of their covalent radii plus 0.1 Å, and hollows of different stacking aren't told apart.", "search": "The learned potential PET-MAD began 18 scans and 40 guesses with the bonds half made, and refined the lowest, which it also tried at 24 other places. Another learned potential climbed from 32 copies of the lowest tops. DFT tried 4 of the lowest paths, and a lower one may exist. Moves between sites and conformers are taken to be faster than the step. One calculator jumped between all these structures, which is the likely cause of any warning on its trajectory's energy.", "known_errors": ["Against 15 barriers of small molecules on Ru, Rh, Ir and NiAl, derived from measurements (three are those of functionals that match molecular beams, one of them RPBE), the mean absolute error was 0.41 eV (46% of the mean size) in rev-vdW-DF2, 0.50 (55%) in r²SCAN+rVV10, 0.35 (39%) in optB88-vdW and 0.16 (18%) in RPBE. On average rev-vdW-DF2 put the 7 from the gas 0.56 eV (77%) too low, the 5 splittings on the surface 0.29 eV (31%) too low and the 3 recombinations 0.28 eV (22%) too high. In rev-vdW-DF2, 29 differences between them of over 0.2 eV (0.87 on average) were 58% off, and 86% had the right sign. So rev-vdW-DF2 missed our pass mark (0.2 eV and 25%, with differences under 50% off and 85% right in sign). RPBE met it. Trends between faces are barely tested. No measured case had a halogen, a precursor or a large ligand, or was on Mo or a silicide.", "A random 162 steps were searched again on PET-MAD alone, about three times as hard and from another seed. In rev-vdW-DF2 its top was over 0.1 eV lower (about 14% of a typical barrier) in 24, and that much higher in 11. Only 10 of the lower ones were converged saddles that lead to the products, and those were at most 0.5 eV lower.", "As a test of the program alone, VASP made r²SCAN+rVV10 single points on the same structures for 1099 steps of smaller fragments without spin. Its barriers differed from our DFT code's by a mean 0.004 eV (0.6% of their mean size), and by at most 0.03."], "outcome": "The top is a saddle that was converged on DFT's forces, with a negative curvature along its mode. DFT relaxations from its two sides gave the structures before and after it. Those could stop at 0.05 eV/Å, so either may be a shelf and no true minimum.", "top_above_the_reactants_eV": {"rev-vdW-DF2": 0.43, "r²SCAN+rVV10": 0.49, "optB88-vdW": 0.47, "RPBE": 0.43, "range": "0.06 eV, 13% of their mean size (0.06 eV without RPBE)"}, "reaction_energy_eV": {"rev-vdW-DF2": 0.05, "r²SCAN+rVV10": 0.05, "optB88-vdW": 0.11, "RPBE": -0.13, "range": "0.24 eV, of values near zero (0.06 eV without RPBE)", "signs": "differ, but only by RPBE's"}, "rates": {"about": "By transition-state theory, at kT/h over the highest in free energy of the top and the two sides, with no tunnelling, diffusion or count of equivalent paths. Where two fragments meet, a constant is per site, and is to be multiplied by both coverages. The adsorbate's atoms vibrate harmonically on a rigid slab, with imaginary modes and those under 50 cm⁻¹ raised to that, which understates the entropy of what is loosely bound.", "°C": [200, 300, 400], "forward": {"rev-vdW-DF2_zero_point_change_to_the_top_eV": -0.03, "rev-vdW-DF2_prefactor_over_the_top_at_300_°C_per_s": "7.5e+12", "log10_rate_constant_per_s": {"rev-vdW-DF2": [8.6, 9.4, 10.0], "r²SCAN+rVV10": [8.0, 8.9, 9.5], "optB88-vdW": [8.2, 9.1, 9.7], "RPBE": [8.6, 9.4, 10.0], "range": [0.6, 0.5, 0.5], "range_without_RPBE": [0.6, 0.5, 0.5]}}, "backward": {"rev-vdW-DF2_zero_point_change_to_the_top_eV": -0.01, "rev-vdW-DF2_prefactor_over_the_top_at_300_°C_per_s": "2.1e+12", "log10_rate_constant_per_s": {"rev-vdW-DF2": [8.4, 9.1, 9.6], "r²SCAN+rVV10": [7.7, 8.5, 9.1], "optB88-vdW": [8.6, 9.2, 9.7], "RPBE": [6.5, 7.5, 8.2], "range": [2.1, 1.7, 1.5], "range_without_RPBE": [0.9, 0.7, 0.6]}}}, "in_rev-vdW-DF2": {"apart": {"Si(CH3)2(OC(CH3)(CHC(CH3)(O)))*": "O to 1 Ru (×2); C to 1 Ru (×3); Si to 3 Ru", "acac*": "C to 1 Ru (×2); O to 2 Ru (×2); C to 2 Ru", "Si(CH3)2*": "Si to 3 Ru"}, "along_the_path": {"before": {"eV_against_the_top_on_the_structures_mesh": -0.03, "parting_O14–Si15_Å": 1.86, "bonded": "C to 1 Ru (×3); O to 2 Ru; O to 1 Ru; Si to 3 Ru"}, "top": {"eV_against_the_top_on_the_structures_mesh": 0.0, "parting_O14–Si15_Å": 2.08, "bonded": "C to 1 Ru (×3); O to 2 Ru; O to 1 Ru; Si to 3 Ru"}, "after": {"eV_against_the_top_on_the_structures_mesh": -0.17, "parting_O14–Si15_Å": 2.71, "bonded": "C to 1 Ru (×3); O to 2 Ru (×2); Si to 3 Ru"}}, "at_the_top": {"bonds_to_the_slab_Å": {"C5–Ru(s)": [2.17], "O6–Ru(s)": [2.14, 2.21], "C7–Ru(s)": [2.41], "C9–Ru(s)": [2.16], "O14–Ru(s)": [2.17], "Si15–Ru(s)": [2.46, 2.46, 2.68]}, "own_bonds_Å": {"C1–C5": 1.51, "C5–O6": 1.39, "C5–C7": 1.47, "C7–C9": 1.46, "C9–C10": 1.51, "C9–O14": 1.41, "O14–Si15": 2.08, "Si15–C16": 1.91, "Si15–C20": 1.88}, "bader_charge_e": -0.6, "bader_charges_e": {"C1": 0.03, "C5": 0.41, "O6": -0.98, "C7": -0.13, "C9": 0.39, "C10": 0.03, "O14": -1.1, "Si15": 1.9, "C16": -0.73, "C20": -0.7}, "work_function_eV": {"clean": 5.29, "with_it": 4.43}, "d_band_centre_of_the_bonded_atoms_when_clean_eV": -1.46, "largest_move_of_a_slab_atom_Å": 0.08, "wavenumbers_cm-1": "56i 69 99 125 130 139 157 166 175 190 199 206 232 241 263 272 278 292 317 337 372 388 454 478 549 604 626 657 703 713 737 771 791 814 859 914 979 996 1004 1046 1124 1177 1218 1223 1266 1293 1344 1347 1371 1383 1392 1396 1407 1408 1423 1424 2552 2895 2905 2932 2948 2951 2969 3010 3019 3021 3025 3029 3044", "structure_Å": "C1 0.00 0.00 3.05; H2 -0.29 0.42 4.03; H3 -0.78 -0.71 2.74; H4 0.94 -0.55 3.17; C5 0.13 1.12 2.03; O6 -1.08 1.72 1.73; C7 1.34 1.95 2.13; H8 2.17 1.43 2.61; C9 1.53 3.39 2.08; C10 2.57 3.98 3.01; H11 2.15 4.08 4.03; H12 2.88 4.98 2.67; H13 3.46 3.34 3.06; O14 0.40 4.20 1.92; Si15 -0.38 6.13 1.99; C16 -2.01 5.36 2.61; H17 -1.75 4.53 3.29; H18 -2.56 6.15 3.13; H19 -2.79 4.90 1.93; C20 0.48 6.80 3.52; H21 0.44 6.08 4.35; H22 1.52 7.07 3.31; H23 -0.05 7.72 3.83; Ru(s) 0.80 0.53 0.06; Ru(s) -1.95 0.58 0.05; Ru(s) -0.65 2.89 0.00; Ru(s) 2.15 2.91 0.07; Ru(s) 0.78 5.20 0.04; Ru(s) -2.02 5.27 0.05; Ru(s) -0.60 7.64 0.06"}}, "notes": ["Whatever has over nine atoms other than H is in a wider cell than the rest. Each energy is taken against its own cell's clean slab."], "run_times": ["a search for a fragment's poses with the learned potential PET-MAD (123 atoms): 801 s on 16 vCPUs (AMD EPYC).", "a search for a step's saddles with the learned potential PET-MAD (123 atoms): 1,082 s on 16 vCPUs (AMD EPYC).", "rev-vdW-DF2 search for a saddle and its ends in our DFT code, with the learned potential PET-MAD choosing the steps, 2 runs (123 atoms): 931 to 1,942 s each on 16 vCPUs (AMD EPYC).", "rev-vdW-DF2 relaxation of a slab in our DFT code (100 atoms): 82 s on 16 vCPUs (AMD EPYC).", "rev-vdW-DF2 single point on a slab in our DFT code, with a search for lower electronic states, 3 runs (100 to 123 atoms): 47 to 1,375 s each on 16 vCPUs (AMD EPYC, Intel Xeon).", "r²SCAN+rVV10 single point on a slab in our DFT code, with a search for lower electronic states, 2 runs (100 to 123 atoms): 266 to 394 s each on 16 vCPUs (AMD EPYC).", "optB88-vdW single point on a slab in our DFT code, with a search for lower electronic states, 2 runs (100 to 123 atoms): 78 to 121 s each on 16 vCPUs (AMD EPYC, Intel Xeon).", "RPBE single point on a slab in our DFT code, with a search for lower electronic states, 2 runs (100 to 123 atoms): 54 to 109 s each on 16 vCPUs (AMD EPYC).", "searches for saddles and their ends with a learned potential, and not DFT (123 atoms): 32 s on one shared H100.", "rev-vdW-DF2 force constants of an adsorbate by finite differences in our DFT code, 4 runs (123 atoms): 1,004 to 5,284 s each on 16 vCPUs (AMD EPYC, Intel Xeon)."]}